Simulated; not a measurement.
{"formula": "RhAl", "space_group": "Pm-3m", "property": "orbital make-up of the electronic states", "method": {"name": "r²SCAN, with Löwdin's projections of the states", "program": "our DFT code", "known_error": "In our tests on 61 crystals, our DFT code and VASP agreed within 0.05 eV on a centre and 1 point on a share nine times in ten, but another choice of orbitals often changes a share by 10 to 60% of itself, and typically moves a centre by 0.1 eV, or by 0.3 for an early metal's d and 0.7 for a metal's p."}, "notes": ["Our DFT code projects the states on free atoms' orbitals, made orthogonal by Löwdin's method, and our own script averages over energy, so counts and shares are approximate.", "A shell's centre is the mean energy of the middle 80% of its filled states, over all its element's atoms, and its marks are the means around their 10% and 90% points. Its count includes its share of the bonds, so a formally empty shell has one too.", "Energies are from the Fermi level, and states are counted down to −12 eV, or −17 for Al 3p. A shell may have gaps between its marks, so its centre is a mean and needn't be a level. Weight in a distant band can pull a mark far out, and the centre too.", "Densities of states are of both spins, and are converged to about 5%, except beside narrow peaks and in dips. Those at the Fermi level are averaged over about 0.1 eV, so beside a steep edge they take in its tail.", "The rest of the states lies in shells that aren't named, such as most elements' outer s, or in no orbital, as between the atoms. Most metals' empty p shells aren't projected on, so their neighbours' counts and shares take in part of that weight."], "structure": {"cell": {"a": 2.978}, "sites": [["Rh", "1a", 0, 0, 0], ["Al", "1b", 0.5, 0.5, 0.5]], "relaxed_in": "r²SCAN", "starting_structure": "a calculated one from the Materials Project"}, "values": {"filled_shells": {"Rh 4d": {"electrons_per_atom": 8.5, "centre_eV": -3.64, "lower_mark_eV": -6.1, "upper_mark_eV": -2.0}, "Al 3p": {"electrons_per_atom": 2.0, "centre_eV": -4.92, "lower_mark_eV": -8.3, "upper_mark_eV": -1.9}}, "states_at_the_fermi_level_per_eV_per_atom": 0.22, "mean_states_per_eV_per_atom_in_ranges_from_the_fermi_level": {"−1.5 to 0 eV": 0.18, "−0.3 to 0 eV": 0.17, "0 to 0.3 eV": 0.41, "0 to 1.5 eV": 0.42}, "shares_at_the_fermi_level_percent": {"Rh 4d": 63, "Al 3p": 29, "the rest": 8}, "states_at_the_fermi_level_per_eV_per_atom_of_its_element": {"Rh 4d": 0.27, "Al 3p": 0.13}}, "ground_state": {"method": "r²SCAN", "program": "our DFT code", "energy_above_hull_meV_per_atom": 0, "magnetic_order": "none"}, "notes_on_the_results": {"notes": ["Within 1.5 eV of the Fermi level the density of states, per eV and atom and averaged over about 0.1 eV, is highest (0.74) at +0.35 eV. It stays above half of that from +0.18 to +0.93 eV. Within 1.5 eV of the Fermi level it is lowest (0.13) at −0.55 eV."]}, "run_times": {"this_property": ["Our DFT code, r²SCAN single point with density of states (2 atoms, 12×12×12 k-mesh, 22×22×22 k-mesh for the density of states): 2 s on 4 vCPUs (AMD EPYC)."]}}